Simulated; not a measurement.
{"formula": "NaPSe4", "space_group": "Ama2", "property": "relaxed structure and formation energy", "method": {"name": "r²SCAN+rVV10", "program": "dft", "known_error": "On layered crystals in our tests, it missed measured formation enthalpies by 0.08 eV per atom and volumes by 1.9% on average. Its competing phases and elements may have used any of our builds. Put on one zero, their energies agreed within 0.13 meV per atom in nine of ten, but about one magnetic run in fifty ended in another state."}, "notes": ["A learned potential took the relaxation's first steps, and DFT finished it. No distortion of lower symmetry was looked for, except any that an order of spins or orbitals brings, so the crystal may be unstable against one.", "The hull is built from a list of measured and predicted phases of these elements, in the same method. Most of those were relaxed by a learned potential and then loosely by DFT, which in a few left the potential's cell as it was.", "A label such as Se1 counts that element's sites, in the structure's order.", "The formation energy is relative to bcc Na, black P (measured enthalpies usually start from red P or else from white P, which lies higher) and trigonal Se.", "Our list of phases has no other structure of this formula, so none was compared."], "caution": "Some of these results are doubtful; see the notes after them.", "values": {"formation_energy_eV_per_atom": -0.34, "energy_above_hull_meV_per_atom": 105, "cohesive_energy_eV_per_atom": 2.92, "band_gap_eV": 0.5, "gap_is_direct": false, "least_direct_gap_eV": 0.57, "density_g_per_cm3": 3.79, "volume_Å3_per_atom": 26.98, "magnetic_order": "none", "dimensions_of_bonding": 2, "is_polar": true, "nearest_neighbours_Å": {"P–Se": 2.16, "Na–Se": 2.82}, "neighbours": {"Na": "4 Se (2 at 2.82 and 2 at 2.94 Å) [NaSe₄, with angles of 84, 92, 114 and 141°; 2 more Se at 3.68 Å]", "P": "4 Se (1 at 2.16, 2 at 2.22 and 1 at 2.31 Å)", "Se1": "1 P at 2.16 Å and 2 Na at 2.82 Å", "Se2": "1 P at 2.31 Å and 2 Se at 2.70 Å", "Se3": "1 P at 2.22 Å, 1 Se at 2.70 Å and 1 Na at 2.94 Å"}, "lowest_mixture_of_other_formulas": [{"formula": "NaPSe3", "space_group": "P3_121", "share_of_atoms": 0.833, "formation_energy_eV_per_atom": -0.534, "structure_is_by_analogy": true}, {"formula": "Se", "share_of_atoms": 0.167}], "energy_above_that_mixture_meV_per_atom": 105}, "structure": {"cell": {"a": 8.491, "b": 11.039, "c": 6.908}, "sites": [["Na", "4a", 0, 0, 0], ["P", "4b", 0.25, 0.0715, 0.4682], ["Se", "4b", 0.25, 0.0959, 0.7784], ["Se", "4b", 0.25, 0.3697, 0.8811], ["Se", "8c", 0.0591, 0.1722, 0.3173]], "relaxed_in": "r²SCAN+rVV10", "before_relaxation": {"source": "a calculated one from the Alexandria database", "space_group": "Ama2", "cell": {"a": 8.507, "b": 11.654, "c": 7.053}, "sites": [["Na", "4a", 0, 0, 0], ["P", "4b", 0.25, 0.0677, 0.4779], ["Se", "4b", 0.25, 0.103, 0.7827], ["Se", "4b", 0.25, 0.3732, 0.8978], ["Se", "8c", 0.0604, 0.1618, 0.3223]]}}, "notes_on_the_results": {"notes": ["With a gap as narrow as this crystal's, r²SCAN+rVV10 can put the wrong valley lowest, as it does in Ge.", "Through its 4 Se, Na shares corners with 2 Na (Na–Se–Na 98°) and 4 P. Through its 4 Se, P shares corners with 4 Na.", "The strongest bonds, judged by their lengths, form layers, and the shortest contact between those is Se–Se at 3.11 Å.", "No moments survive from a start with parallel spins.", "The band gap is indirect, from a point near k = (0.47, 0.02, 0) to a point near k = (0.48, 0.96, 0.02). The least direct gap lies at a point near k = (0.47, 0.02, 0). Here k is in the reciprocal axes of the conventional cell.", "At its size, the gap in r²SCAN+rVV10 is typically 20 to 40% too narrow, by our tests, and can be under half the real one."]}, "run_times": {"relaxation_and_ground_state": ["The learned potential PET-MAD, first guess at the structure, which DFT may not use (12 atoms): 13 s on 4 vCPUs (AMD EPYC).", "r²SCAN+rVV10 single point (12 atoms, 36 k-points, spin-polarised): 37 s on 4 vCPUs (Intel Xeon).", "r²SCAN+rVV10 relaxation, 2 runs (12 atoms): 19 s (144 k-points, 8 steps) and 26 s (36 k-points, 12 steps) on 16 vCPUs.", "r²SCAN+rVV10 single point with band energies, 6 runs (12 atoms, 72 k-points): from 12 s (bands at 47 k-points) to 44 s (bands at 72 k-points) on 16 vCPUs (Intel Xeon), summing to 2.4 min.", "Together these used 53 vCPU-minutes."]}}